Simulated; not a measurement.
{"formula": "IrF5", "space_group": "C2/c", "property": "relaxed structure and formation energy", "method": {"name": "r²SCAN+rVV10", "program": "our DFT code", "known_error": "On crystals of molecules or chains in our tests, it missed measured formation enthalpies by 0.07 eV per atom and volumes by 3% on average; but in 131 F-rich crystals, r²SCAN+rVV10, mostly without a U, made every volume smaller than the measured one, by 6% on average. Its competing phases and elements may have used any of our builds. Put on one zero, their energies agreed within 0.13 meV per atom in nine of ten, but about one magnetic run in fifty ended in another state."}, "notes": ["The values with spin–orbit coupling rest on a further run, with no atom moved and the spins started along c. All the others leave it out. In our tests on six compounds, our DFT code and VASP differed by 0.01 eV per atom on average in the coupling's effect on the formation energy.", "The hull is built from a list of measured and predicted phases of these elements, in the same method. Most of those were relaxed by a learned potential and then loosely by DFT, which in a few left the potential's cell as it was.", "In our tests the cohesive energies of 22 transition metals missed by 0.4 eV per atom on average, and a compound carries its elements' errors in proportion.", "A label such as F1 counts that element's sites, in the structure's order.", "The formation energy is relative to fcc Ir and F₂ molecules.", "Our list of phases has no other structure of this formula, so none was compared.", "Its gap is called direct or indirect in the zone of the magnetic cell, which is twice as large as the crystal's primitive cell and folds its bands.", "Without a U, the gap in r²SCAN+rVV10 of a compound with moments on an open d shell can be several times too narrow.", "The magnetic orders were compared without spin–orbit coupling, which is strong on Ir, and can change which is lowest.", "r²SCAN+rVV10 can choose the wrong magnetic order, or give one to a crystal that really has none."], "caution": "Some of these results are doubtful; see the notes after them.", "values": {"formation_energy_eV_per_atom": -1.587, "energy_above_hull_meV_per_atom": 36, "cohesive_energy_eV_per_atom": 3.59, "band_gap_eV": 0.43, "gap_is_direct": false, "least_direct_gap_eV": 0.44, "density_g_per_cm3": 6.32, "volume_Å3_per_atom": 12.58, "magnetic_order": "antiferromagnetic", "kind_of_order_is_decided_in_this_method": true, "net_moment_μB_per_formula_unit": 0.0, "formation_energy_with_spin_orbit_eV_per_atom": -1.623, "band_gap_with_spin_orbit_eV": 0.47, "dimensions_of_bonding": 1, "is_polar": false, "nearest_neighbours_Å": {"Ir–F": 1.85}, "neighbours": {"Ir": "6 F (2 at 1.85, 2 at 1.87 and 2 at 1.97 Å) [IrF₆ octahedron]", "F1": "2 Ir at 1.97 Å (130° apart)", "F2": "1 Ir at 1.87 Å", "F3": "1 Ir at 1.85 Å"}, "shortest_distances_of_other_pairs_Å": {"Ir–Ir": 3.58}, "lowest_mixture_of_other_formulas": [{"formula": "IrF6", "space_group": "Pnma", "share_of_atoms": 0.778, "formation_energy_eV_per_atom": -1.646, "structure_is_from": "the Materials Project"}, {"formula": "IrF3", "space_group": "R-3c", "share_of_atoms": 0.222, "formation_energy_eV_per_atom": -1.545, "structure_is_from": "the Materials Project"}], "energy_above_that_mixture_meV_per_atom": 36}, "structure": {"cell": {"a": 9.515, "b": 4.793, "c": 7.165, "beta": 112.44}, "sites": [["Ir", "4a", 0, 0, 0], ["F", "4e", 0, 0.1725, 0.25], ["F", "8f", 0.0955, 0.3181, 0.9514], ["F", "8f", 0.1923, 0.1423, 0.6393]], "relaxed_in": "r²SCAN+rVV10", "before_relaxation": {"source": "a calculated one from the Alexandria database", "space_group": "C2/c", "cell": {"a": 9.505, "b": 5.724, "c": 7.369, "beta": 112.54}, "sites": [["Ir", "4a", 0, 0, 0], ["F", "4e", 0, 0.1365, 0.25], ["F", "8f", 0.0818, 0.2856, 0.955], ["F", "8f", 0.1998, 0.113, 0.6351]]}}, "notes_on_the_results": {"notes": ["DFT reaches this structure both by itself and after a learned potential has taken the relaxation's first steps. No distortion of lower symmetry was looked for, except any that an order of spins or orbitals brings, so the crystal may be unstable against one.", "Through its 6 F, Ir shares corners with 2 Ir (Ir–F–Ir 130°).", "The strongest bonds, judged by their lengths, form chains, and the shortest contact between those is F–F at 2.79 Å.", "By the formula's charges, its Ir has four 5d electrons, and in an octahedron spin–orbit coupling usually leaves such an ion with no moment (J = 0). So the real crystal may well have no moments on Ir, and no order of them. In our tests K₂OsBr₆ and Ba₂YIrO₆ kept their moments even with the coupling, though both are really non-magnetic (Warzanowski et al., doi:10.1103/PhysRevB.108.125120, 2023; and Hammerath et al., arXiv:1707.06027, 2017)."]}, "run_times": {"relaxation_and_ground_state": ["The learned potential PET-MAD, first guess at the structure, which DFT may not use (12 atoms): 16 s on 4 vCPUs (AMD EPYC).", "Our DFT code, r²SCAN+rVV10 single point, 3 runs (12 atoms): from 9 s (135 k-points, light settings) to 15 s (60 k-points, spin-polarised) on 4 vCPUs (AMD EPYC), summing to 38 s.", "Our DFT code, r²SCAN+rVV10 single point, 20 runs (spin-polarised): from 6 s (12 atoms, 144 k-points, light settings) to 20 s (24 atoms, 72 k-points, light settings) on 16 vCPUs (AMD EPYC), summing to 4.0 min.", "Our DFT code, r²SCAN+rVV10 relaxation, 8 runs (spin-polarised): from 7 s (12 atoms, 72 k-points, 2 steps) to 50 s (24 atoms, 72 k-points, 8 steps) on 16 vCPUs (AMD EPYC), summing to 2.8 min.", "Our DFT code, r²SCAN+rVV10 single point with band energies, 4 runs (24 atoms, spin-polarised): from 11 s (140 k-points, bands at 15 k-points) to 38 s (140 k-points, bands at 150 k-points) on 16 vCPUs (AMD EPYC), summing to 83 s.", "Our DFT code, r²SCAN+rVV10+SOC single point with band energies (24 atoms, 50 k-points, bands at 15 k-points): 2.1 min on 16 vCPUs (AMD EPYC).", "Together these used 2.8 vCPU-hours."]}}